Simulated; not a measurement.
{"formula": "MnP3O9", "space_group": "Cc", "property": "effective masses", "method": {"name": "r²SCAN+U without spin–orbit coupling or phonons, as the bare bands' conductivity masses, averaged over each edge's carriers at 300 K", "program": "The DFT code and BoltzTraP2 26.3.1"}, "notes": ["A carrier's mass is the harmonic mean over directions.", "The distance to the next band is the least at one k-point, among the states within 0.1 eV of the edge.", "A density-of-states mass is that of one band with both spins which would hold as many carriers.", "The moments are held in their order, which a real crystal may have lost at 300 K. Another order, even of nearly the same energy, can halve or double a heavy mass.", "Values are capped at 50 mₑ. A heavier mass is only rough, and the interpolation's noise can make it far too light.", "These masses can depend strongly on the U, and with the same U two codes differed by a quarter in one of our tests. Real carriers in such a crystal may hop as small polarons, which are left out.", "Coordinates of k are in the reciprocal axes of the conventional cell.", "The remaining notes are on the crystal's structure and ground state.", "In our tests on oxides, the gap in r²SCAN with a U missed measured ones by 0.5 eV on average, and was about as often too wide as too narrow.", "r²SCAN+U can choose the wrong magnetic order, or give one to a crystal that really has none."], "caution": "Some of these results are doubtful; see the notes after them.", "values": {"electron_mass_mₑ": 38, "electron_masses_by_direction_mₑ": {"at 13° from the normal to the ab plane": 18, "at 13° from a": "over 50", "along b": "over 50"}, "electron_density_of_states_mass_mₑ": 14, "effective_density_of_conduction_states_at_300_K_per_cm3": 1.3e+21, "conduction_bottom_at": "near k = (0, 0.57, 0)", "distance_to_the_next_conduction_band_of_its_spin_eV": 0.0, "distance_to_the_conduction_bottom_of_the_other_spin_eV": 2.18, "hole_mass_mₑ": 18, "hole_masses_by_direction_mₑ": {"at 18° from [10−1]": 8.3, "at 9° from [101]": 28, "along b": "over 50"}, "hole_density_of_states_mass_mₑ": 12, "effective_density_of_valence_states_at_300_K_per_cm3": 1.1e+21, "valence_top_at": "near k = (0.48, 0, 0.37)", "distance_to_the_next_valence_band_of_its_spin_eV": 0.0, "distance_to_the_valence_top_of_the_other_spin_eV": 0.52}, "structure": {"cell": {"a": 11.381, "b": 6.578, "c": 9.669, "beta": 91.32}, "sites": [["Mn", "4a", 0, 0.0209, 0], ["P", "4a", 0.0581, 0.3148, 0.7482], ["P", "4a", 0.133, 0.2554, 0.235], ["P", "4a", 0.3103, 0.4176, 0.7673], ["O", "4a", 0.0187, 0.2246, 0.614], ["O", "4a", 0.0462, 0.4466, 0.2355], ["O", "4a", 0.114, 0.1259, 0.3566], ["O", "4a", 0.1267, 0.156, 0.0943], ["O", "4a", 0.1954, 0.2801, 0.7721], ["O", "4a", 0.259, 0.3588, 0.2437], ["O", "4a", 0.3644, 0.4035, 0.9105], ["O", "4a", 0.3829, 0.3587, 0.6494], ["O", "4a", 0.493, 0.2475, 0.3742]], "relaxed_in": "r²SCAN+U (U = 1.7 eV on Mn)", "starting_structure": "a calculated one from the Alexandria database"}, "ground_state": {"method": "r²SCAN+U", "program": "dft", "energy_above_hull_meV_per_atom": 23, "magnetic_order": "ferromagnetic", "kind_of_order_is_decided_in_this_method": false}, "notes_on_the_results": {"notes": ["Electrons, whose edge lies at a point near k = (0, 0.57, 0): 17.5 mₑ at 13° from the normal to the ab plane, 90 at 13° from a and 100 along b, with a harmonic mean of 38.5. Their density-of-states mass, that of one band with both spins which would hold as many carriers as all their valleys do, is 13.8 mₑ. At the edge's own wavevector, the next band of its spin lies 0.15 eV higher. Among the states within 0.1 eV of the edge, that vertical distance falls to zero. The other spin's edge lies about 2.18 eV higher.", "Holes, whose edge lies at a point near k = (0.48, 0, 0.37): 8.26 mₑ at 18° from [10−1], 27.7 at 9° from [101] and 94 along b, with a harmonic mean of 17.9. Their density-of-states mass, that of one band with both spins which would hold as many carriers as all their valleys do, is 12.5 mₑ. At the edge's own wavevector, the next band of its spin lies 0.08 eV lower. Among the states within 0.1 eV of the edge, that vertical distance falls to zero. The other spin's edge lies about 0.52 eV lower.", "HSE06 puts the valence top at zone-boundary point k = (0.5, 0.5, −0.5), so the holes' masses may differ from these.", "The gap of these bands, 1.83 eV, is well under HSE06's, 3.48, but HSE06 can overstate the gaps of such compounds, so either may be the nearer.", "The remaining notes are on the crystal's structure and ground state.", "The crystal lies 23 meV per atom above another structure of this formula, one from the Materials Project in space group Pccn.", "The magnetic order is undecided, since the lowest states are too close to rank with confidence."], "on_the_method": {"known_error": "We have no test on magnets or on bands as narrow as its electrons' and holes', whose masses depend strongly on the functional and the U, and whose real carriers often hop as small polarons."}}, "run_times": {"this_property": ["r²SCAN+U single point with band energies, 6 runs (26 atoms, 128 k-points, spin-polarised): from 33 s (bands at 2 k-points) to 2.8 min (bands at 281 k-points) on 16 vCPUs (AMD EPYC), summing to 9.2 min.", "BoltzTraP2, band interpolation and Boltzmann transport (26 atoms, 4 bands, 331 irreducible k-points): 3 s on 4 vCPUs (AMD EPYC).", "Together these used 2.4 vCPU-hours."]}}